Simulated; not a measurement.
{"formula": "SrPd3P", "space_group": "P4/nmm", "property": "relaxed structure and formation energy", "method": {"name": "r²SCAN", "program": "dft", "known_error": "On compounds other than oxides and halides in our tests, it missed measured formation enthalpies by 0.06 eV per atom and volumes by 1.6% on average. Its competing phases and elements may have used one too. Put on one zero, their energies agreed within 0.13 meV per atom in nine of ten, but about one magnetic run in fifty ended in another state."}, "notes": ["A learned potential took the relaxation's first steps, and DFT finished it. No distortion of lower symmetry was looked for, except any that an order of spins or orbitals brings, so the crystal may be unstable against one.", "The hull is built from a list of measured and predicted phases of these elements, in the same method. Most of those were relaxed by a learned potential and then loosely by DFT, which in a few left the potential's cell as it was.", "In our tests the cohesive energies of 22 transition metals missed by 0.4 eV per atom on average, and a compound carries its elements' errors in proportion.", "The states at the Fermi level are averaged over about 0.1 eV.", "A label such as Pd1 counts that element's sites, in the structure's order.", "The formation energy is relative to fcc Sr (ferromagnetic in r²SCAN, unlike the real metal; the moments lower that metal by about 8 meV per Sr atom), fcc Pd (ferromagnetic in r²SCAN, unlike the real metal; the moments lower that metal by about 10 meV per Pd atom) and black P (measured enthalpies usually start from red P or else from white P, which lies higher)."], "structure": {"origin_choice": 2, "cell": {"a": 5.92, "c": 5.298}, "sites": [["Sr", "2a", 0.75, 0.25, 0], ["Pd", "2c", 0.25, 0.25, 0.1485], ["Pd", "4e", 0, 0, 0.5], ["P", "2c", 0.25, 0.25, 0.7157]], "relaxed_in": "r²SCAN", "before_relaxation": {"source": "a calculated one, made by putting other elements into a structure from the Materials Project or the Crystallography Open Database and relaxing it with the learned potential PET-OMat", "space_group": "P4/nmm", "origin_choice": 2, "cell": {"a": 6.022, "c": 5.256}, "sites": [["Sr", "2a", 0.75, 0.25, 0], ["Pd", "2c", 0.25, 0.25, 0.148], ["Pd", "4e", 0, 0, 0.5], ["P", "2c", 0.25, 0.25, 0.7113]]}}, "values": {"formation_energy_eV_per_atom": -0.848, "energy_above_hull_meV_per_atom": 12, "cohesive_energy_eV_per_atom": 4.34, "band_gap_eV": 0.0, "states_at_fermi_level_per_eV_per_atom": 0.46, "unenhanced_sommerfeld_coefficient_mJ_per_K2_per_mol_of_atoms": 1.08, "density_g_per_cm3": 7.83, "volume_Å3_per_atom": 18.57, "magnetic_order": "none", "dimensions_of_bonding": 3, "is_polar": false, "nearest_neighbours_Å": {"Pd–P": 2.29, "Sr–Pd": 3.06}, "neighbours": {"Sr": "12 Pd (4 at 3.06 and 8 at 3.38 Å) and 4 P at 3.32 Å", "Pd1": "1 P at 2.29 Å, 4 Pd at 2.80 Å and 4 Sr at 3.06 Å [1 more P at 3.00 Å]", "Pd2": "2 P at 2.38 Å (180° apart), 6 Pd (2 at 2.80 and 4 at 2.96 Å) and 4 Sr at 3.38 Å", "P": "5 Pd (1 at 2.29 and 4 at 2.38 Å) and 4 Sr at 3.32 Å"}, "lowest_mixture_of_other_formulas": [{"formula": "SrPd6P2", "space_group": "Pa-3", "share_of_atoms": 0.6, "formation_energy_eV_per_atom": -0.739, "structure_is_by_analogy": true}, {"formula": "SrPd2", "space_group": "Fd-3m", "share_of_atoms": 0.2, "formation_energy_eV_per_atom": -0.661, "structure_is_from": "the Materials Project"}, {"formula": "SrPdP", "space_group": "P6_3/mmc", "share_of_atoms": 0.2, "formation_energy_eV_per_atom": -1.117, "structure_is_by_analogy": true}], "energy_above_that_mixture_meV_per_atom": -49}, "notes_on_the_results": {"notes": ["Through its 4 P, Sr shares edges with 4 Sr, and corners with 4 Sr (Sr–P–Sr 126°). That count leaves out Pd.", "The crystal lies 12 meV per atom above another structure of this formula, one from OQMD in space group I4_1md. That structure has a formation energy of −0.860 eV per atom and 18.9 Å³ per atom, and is listed with 40 atoms in its primitive cell. On its own mesh of k-points, that structure's gap is zero in r²SCAN.", "No lower state came from starting with parallel spins."]}, "run_times": {"relaxation_and_ground_state": ["The learned potential PET-MAD, first guess at the structure, which DFT may not use (10 atoms): 10 s on 4 vCPUs (AMD EPYC).", "r²SCAN single point, 5 runs (10 atoms): from 10 s (180 k-points, light settings) to 18 s (490 k-points) on 4 vCPUs (AMD EPYC), summing to 73 s.", "r²SCAN relaxation (10 atoms, 180 k-points, 6 steps): 24 s on 4 vCPUs (AMD EPYC).", "r²SCAN relaxation (10 atoms, 490 k-points, 5 steps): 8 s on 16 vCPUs (AMD EPYC).", "r²SCAN single point with band energies (10 atoms, 250 k-points, bands at 138 k-points): 11 s on 16 vCPUs (AMD EPYC).", "Together these used 12 vCPU-minutes."]}}